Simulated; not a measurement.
{"series": "one dangling bond's passivants (at H130, a dangling bond on N, backed by two Si) in a stack of Si₃N₄ on Si(001), by the passivant", "what_changes": "the passivant", "about": "These values are gathered from the members' own records, and the series may have further members that aren't given here. A pair of members is compared in the methods that have both. The methods disagree on it if two put it in opposite orders, each by more than any stated margin, and it's otherwise too close to tell if one is within that margin. Signs are counted likewise. A percentage is null where the mean size is within the margin. Agreement between methods doesn't show that they're right.", "quantities": [{"quantity": "the binding energy against the free atoms or radicals, in eV, with the Fermi level at mid-gap in Si", "methods_and_checks": ["Plane-wave PAW DFT, with waves that fade out about a cutoff of 510 eV and end at 561, the one k-point (¼, ¼, ¼) and 0.01 eV of Gaussian smearing. The meta-GGA r²SCAN and the screened hybrid HSE06 each relaxed all the atoms, at a fixed lattice. The learned potential PET-MAD proposed the forms. Each defect is in its lowest held charge, and a group such as OH is whole unless a note says otherwise. A layer's band edges are calculated apart, in the same functional on a k-mesh, and lined up by the potential at its inner atoms. They are the bulk material's, and lack a thin layer's confinement, though a monolayer's are those of the lone sheet. A crystal's have r²SCAN's shift from spin–orbit coupling, which nothing else has, and a glass's lie in the tails of its bands. Against 10 measured activation energies of H₂'s reaction with dangling bonds and of the H's loss, with zero-point terms, HSE06 was 0.35 eV off on average (16% of their size). That missed our marks, but beat predicting no change between like cases. The others' mean misses were: HISS 0.36 eV (17%), r²SCAN 0.39 eV (18%). At the Si and Ge of a channel, its barriers counted from H₂ in the gas were on average 0.33 eV too low (21%), and its energies to free an H atom 0.48 eV too high (18%). Some of the measured barriers count from H₂ dissolved in the oxide, which could move that first error by 0.1 eV (6%) either way. Those are all in Si, SiGe, SiC or SiO₂, and no other material's, passivant's or step's energy was checked. r²SCAN's anharmonic X–H stretches were on average 2.6% from 12 measured ones, some of them on free surfaces. That failed our check, as it did no better between like cases than predicting no change. Against 10 measured levels of dangling bonds at Si and SiC under SiO₂, HSE06 was 0.58 eV off on average (28% of the gap). That failed our check, as it did no better between like cases than predicting no change. On Si its +1/0 levels were on average 0.31 eV too low (28%), and its 0/−1 levels 0.13 eV too high (12%). On SiC those of a C adatom over a second-layer C, which may not be the measured centre, were 2.01 eV too high (62%). Against 46 measured levels of main-group defects in bulk crystals, placed in the middle of such stacks' channels, HSE06 gave a value for 43, and was 0.13 eV off on average (7% of the gap). That missed our marks, but beat predicting no change between like cases. Against 24 measured levels of transition metals placed likewise, HSE06 was 0.18 eV off on average (13% of the gap). That passed our check. Against 9 measured levels in insulators, which are less surely assigned, HSE06 gave a value for 7, and was 0.54 eV off on average (8% of the insulator's calculated gap), mostly too low. That missed our marks, but beat predicting no change between like cases. Against 36 measured valence offsets at insulators, HSE06 was 0.73 eV off on average (36% of their size), mostly too low. That missed our marks, but beat predicting no change between like cases. HSE06's isotropic hyperfine couplings were a median of 22% from 9 measured ones. That missed our marks, but beat predicting no change between like cases. For Si₃N₄ on Si(001), the HSE06 barrier for holes from Si into amorphous Si₃N₄, as a mean over its interfaces, is 0.43 eV (23%) under the median of 5 laboratories' measurements. For Si₃N₄ on Si(001), the HSE06 barrier for electrons from the valence edge of Si into amorphous Si₃N₄, as a mean over its interfaces, is 0.20 eV (6%) under one laboratory's measurement. At the nitride's K centre (a dangling bond on Si with three N behind it), HSE06 had the neutral's spin on that Si, as measured, at 6 of 6 sites, and the measured negative U at 2 of 6 sites (with no value at 1). The mean of its two levels was 1.22 eV too low (27% of the gap). This is no independent check. "], "members": [{"member": "F", "note": "At mid-gap HSE06 has the charge −1 when bare, and 0 with the passivant. The stack was built round an H atom at this site, so a larger passivant may have less room than one that was there as the insulator grew. With the passivant: In charge 0 the atoms ended in different forms in HSE06 and r²SCAN, so part of their difference is one of structure.", "HSE06": 1.59, "HISS": 1.63, "r²SCAN": 1.66}, {"member": "H", "note": "At mid-gap HSE06 has the charge −1 when bare, and 0 with the passivant.", "HSE06": 3.95, "HISS": 4.12, "r²SCAN": 3.84}], "agreement": {"margin": 0.05, "all methods": {"on_each_member's_sign": {"agree": 2, "disagree": 0}, "on_each_pair's_order": {"agree": 1, "disagree": 0}}, "HISS against HSE06": {"on_each_member's_sign": {"agree": 2, "disagree": 0}, "on_each_pair's_order": {"agree": 1, "disagree": 0}, "mean_difference": 0.105, "mean_absolute_difference_as_percent_of_the_mean_size": 3.8, "mean_absolute_difference_in_changes_between_members_as_percent_of_their_mean_size": 5.5}, "r²SCAN against HSE06": {"on_each_member's_sign": {"agree": 2, "disagree": 0}, "on_each_pair's_order": {"agree": 1, "disagree": 0}, "mean_difference": -0.02, "mean_absolute_difference_as_percent_of_the_mean_size": 3.2, "mean_absolute_difference_in_changes_between_members_as_percent_of_their_mean_size": 7.6}}}, {"quantity": "the energy that passivation takes up, in eV, with atoms exchanged with their elements and the Fermi level at mid-gap in Si", "methods_and_checks": ["Plane-wave PAW DFT, with waves that fade out about a cutoff of 510 eV and end at 561, the one k-point (¼, ¼, ¼) and 0.01 eV of Gaussian smearing. The meta-GGA r²SCAN and the screened hybrid HSE06 each relaxed all the atoms, at a fixed lattice. The learned potential PET-MAD proposed the forms. Each defect is in its lowest held charge, and a group such as OH is whole unless a note says otherwise. A layer's band edges are calculated apart, in the same functional on a k-mesh, and lined up by the potential at its inner atoms. They are the bulk material's, and lack a thin layer's confinement, though a monolayer's are those of the lone sheet. A crystal's have r²SCAN's shift from spin–orbit coupling, which nothing else has, and a glass's lie in the tails of its bands. Against 10 measured activation energies of H₂'s reaction with dangling bonds and of the H's loss, with zero-point terms, HSE06 was 0.35 eV off on average (16% of their size). That missed our marks, but beat predicting no change between like cases. The others' mean misses were: HISS 0.36 eV (17%), r²SCAN 0.39 eV (18%). At the Si and Ge of a channel, its barriers counted from H₂ in the gas were on average 0.33 eV too low (21%), and its energies to free an H atom 0.48 eV too high (18%). Some of the measured barriers count from H₂ dissolved in the oxide, which could move that first error by 0.1 eV (6%) either way. Those are all in Si, SiGe, SiC or SiO₂, and no other material's, passivant's or step's energy was checked. r²SCAN's anharmonic X–H stretches were on average 2.6% from 12 measured ones, some of them on free surfaces. That failed our check, as it did no better between like cases than predicting no change. Against 10 measured levels of dangling bonds at Si and SiC under SiO₂, HSE06 was 0.58 eV off on average (28% of the gap). That failed our check, as it did no better between like cases than predicting no change. On Si its +1/0 levels were on average 0.31 eV too low (28%), and its 0/−1 levels 0.13 eV too high (12%). On SiC those of a C adatom over a second-layer C, which may not be the measured centre, were 2.01 eV too high (62%). Against 46 measured levels of main-group defects in bulk crystals, placed in the middle of such stacks' channels, HSE06 gave a value for 43, and was 0.13 eV off on average (7% of the gap). That missed our marks, but beat predicting no change between like cases. Against 24 measured levels of transition metals placed likewise, HSE06 was 0.18 eV off on average (13% of the gap). That passed our check. Against 9 measured levels in insulators, which are less surely assigned, HSE06 gave a value for 7, and was 0.54 eV off on average (8% of the insulator's calculated gap), mostly too low. That missed our marks, but beat predicting no change between like cases. Against 36 measured valence offsets at insulators, HSE06 was 0.73 eV off on average (36% of their size), mostly too low. That missed our marks, but beat predicting no change between like cases. HSE06's isotropic hyperfine couplings were a median of 22% from 9 measured ones. That missed our marks, but beat predicting no change between like cases. For Si₃N₄ on Si(001), the HSE06 barrier for holes from Si into amorphous Si₃N₄, as a mean over its interfaces, is 0.43 eV (23%) under the median of 5 laboratories' measurements. For Si₃N₄ on Si(001), the HSE06 barrier for electrons from the valence edge of Si into amorphous Si₃N₄, as a mean over its interfaces, is 0.20 eV (6%) under one laboratory's measurement. At the nitride's K centre (a dangling bond on Si with three N behind it), HSE06 had the neutral's spin on that Si, as measured, at 6 of 6 sites, and the measured negative U at 2 of 6 sites (with no value at 1). The mean of its two levels was 1.22 eV too low (27% of the gap). This is no independent check. "], "members": [{"member": "F", "note": "At mid-gap HSE06 has the charge −1 when bare, and 0 with the passivant. The stack was built round an H atom at this site, so a larger passivant may have less room than one that was there as the insulator grew. With the passivant: In charge 0 the atoms ended in different forms in HSE06 and r²SCAN, so part of their difference is one of structure.", "HSE06": -0.82, "HISS": -0.98, "r²SCAN": -0.8}, {"member": "H", "note": "At mid-gap HSE06 has the charge −1 when bare, and 0 with the passivant.", "HSE06": -1.69, "HISS": -1.86, "r²SCAN": -1.5}], "agreement": {"margin": 0.05, "all methods": {"on_each_member's_sign": {"agree": 2, "disagree": 0}, "on_each_pair's_order": {"agree": 1, "disagree": 0}}, "HISS against HSE06": {"on_each_member's_sign": {"agree": 2, "disagree": 0}, "on_each_pair's_order": {"agree": 1, "disagree": 0}, "mean_difference": -0.165, "mean_absolute_difference_as_percent_of_the_mean_size": 13.1, "mean_absolute_difference_in_changes_between_members_as_percent_of_their_mean_size": 1.1}, "r²SCAN against HSE06": {"on_each_member's_sign": {"agree": 2, "disagree": 0}, "on_each_pair's_order": {"agree": 1, "disagree": 0}, "mean_difference": 0.105, "mean_absolute_difference_as_percent_of_the_mean_size": 8.4, "mean_absolute_difference_in_changes_between_members_as_percent_of_their_mean_size": 19.5}}}]}